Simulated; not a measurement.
{"material": "HfSSe on WSeTe", "family": "stacked monolayers of transition-metal dichalcogenides", "design": {"first": "WSeTe", "second": "HfSSe"}, "method": "VASP, version 6.6.1. Each free sheet is relaxed in r²SCAN+rVV10 within its structure type, after a rough relaxation in PBEsol. Its band edges against the vacuum are HSE06's, plus the shift that spin–orbit coupling gives them in r²SCAN. A common cell of the two, strained by up to about 3% and relaxed in r²SCAN+rVV10, gives the binding energy, the spacing, and the dipole that joining makes, which is added to the free sheets' offsets.", "check_against_measurements": {"summary": "Five measured barriers for electrons, all between dichalcogenides of Mo, W or Pt, were missed by 0.07 eV on average, and the difference between two that share a sheet by 0.13 eV, against 0.29 for predicting no change. Three are differences of excitons' energies that neglect their binding, so are probably too small (Baranowski 2017, Catanzaro 2023, Zhao 2024), one is converted from a valence offset (Li 2021, with Goryca 2019's gaps), and the only one from tunnelling spectra was missed by 0.26 eV (Zhang 2025). No polar sheet, no sheet of Zr, Hf or Pd, and no gap or binding energy was checked.", "properties": {"barrier for electrons": {"bar": "missed, with only five measured junctions and four independent changes, where it asks for six of each (their error in a change was 0.13 eV, against 0.29 for predicting none)", "least_change_taken_as_resolved": "0.3 eV"}}, "failed": {"barrier for holes": "an error in a change of 1.12 eV, against a bar of 0.35 and 1.07 for predicting no change, mostly through three doubtful measurements among nine"}}, "no_result": "The electrons did not reach self-consistency.", "run_times": ["r²SCAN+rVV10 relaxation of a free sheet in VASP, on 9×9 k-points, 2 runs (3 atoms): 325 to 1,118 s each on 16 vCPUs (AMD EPYC, Intel Xeon).", "r²SCAN and HSE06 bands of a free sheet in VASP, on 18×18 k-points (3 atoms): 241 s on 16 vCPUs (Intel Xeon).", "r²SCAN bands of a free sheet with spin–orbit coupling in VASP, on 36×36 k-points (3 atoms): 333 s on 16 vCPUs (AMD EPYC).", "r²SCAN and HSE06 bands of a free sheet in VASP, on 12×12 k-points (3 atoms): 145 s on 16 vCPUs (Intel Xeon).", "r²SCAN bands of a free sheet with spin–orbit coupling in VASP, on 24×24 k-points (3 atoms): 318 s on 16 vCPUs (Intel Xeon).", "r²SCAN+rVV10 search for the stack's spacing in VASP, on 2×2 k-points (105 atoms): 2,952 s on 60 vCPUs (Intel Xeon).", "r²SCAN+rVV10 relaxation of the stack in VASP, on 2×2 k-points (105 atoms): 3,987 s on 60 vCPUs (AMD EPYC).", "a step, with no result: 4,703 s on 60 vCPUs (Intel Xeon).", "r²SCAN+rVV10 energy and dipole of the stack's lower sheet in VASP, on 2×2 k-points (57 atoms): 1,067 s on 60 vCPUs (AMD EPYC).", "r²SCAN+rVV10 energy and dipole of the stack's upper sheet in VASP, on 2×2 k-points (48 atoms): 1,274 s on 60 vCPUs (AMD EPYC)."]}